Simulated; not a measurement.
{"formula": "Li4GdUO6", "space_group": "C2", "property": "relaxed structure and formation energy", "method": {"name": "r²SCAN+U (U = 1 eV on uranium)", "program": "dft", "known_error": "On oxides and halides of Ce and uranium in our tests, it missed measured formation enthalpies by 0.04 eV per atom on average."}, "notes": ["The values with spin–orbit coupling rest on a further run, with no atom moved and the spins started along c. All the others leave it out.", "The hull is built from a list of measured and predicted phases of these elements, in the same method. Most of those were relaxed by a learned potential and then loosely by DFT, which in a few left the potential's cell as it was.", "The energies of the metals with a U, and of O₂, F₂ and Cl₂, each have a shift that is fitted to measured formation enthalpies.", "A label such as Li1 counts that element's sites, in the structure's order.", "Our list of phases has no other structure of this formula, so none was compared.", "The moments on uranium are the spins alone, without the orbital moment, which opposes the spin and is usually as large or larger. The real moments on uranium, and their order, may be quite different, or they may vanish.", "Uranium has no stable isotope, so this crystal is radioactive.", "Its gap is called direct or indirect in the zone of the magnetic cell, which is twice as large as the crystal's primitive cell and folds its bands.", "The formation energy isn't corrected for spin–orbit coupling.", "In our tests on UO₂, CeO₂ and CeF₃, the gap in r²SCAN+U was about 1 to 3 eV too narrow (against the measured gaps in Chen and Kaltsoyannis, J. Phys. Chem. C 126, 11426, 2022; Lukens et al., Chemical Science, 2023; and Itoh et al., Journal of Luminescence, 2009).", "With spin–orbit coupling a gap in r²SCAN+U is usually too narrow, so it needn't be nearer the real one than the gap without.", "r²SCAN+U can choose the wrong magnetic order, or give one to a crystal that really has none."], "caution": "Some of these results are doubtful; see the notes after them.", "values": {"formation_energy_eV_per_atom": -2.84, "energy_above_hull_meV_per_atom": 87, "band_gap_eV": 2.77, "gap_is_direct": true, "least_direct_gap_eV": 2.77, "density_g_per_cm3": 6.16, "volume_Å3_per_atom": 11.65, "magnetic_order": "antiferromagnetic", "kind_of_order_is_decided_in_this_method": true, "net_moment_μB_per_formula_unit": 0.0, "band_gap_with_spin_orbit_eV": 2.51, "dimensions_of_bonding": 3, "is_polar": true, "nearest_neighbours_Å": {"Li–O": 2.12, "U–O": 2.12, "Gd–O": 2.28}, "neighbours": {"Li1": "6 O (2 at 2.12, 2 at 2.31 and 2 at 2.48 Å) [LiO₆ octahedron, uneven bonds, angles 83 to 102°]", "Li2": "6 O (2 at 2.12, 2 at 2.21 and 2 at 2.69 Å) and 1 Li at 2.68 Å [LiO₆ octahedron, uneven bonds, angles 76 to 102°]", "Li3": "6 O (2 at 2.13, 2 at 2.18 and 2 at 2.60 Å) [LiO₆ octahedron, uneven bonds, angles 81 to 98°]", "Li4": "6 O (2 at 2.19, 2 at 2.30 and 2 at 2.35 Å) [LiO₆ octahedron, angles 78 to 97°]", "Gd": "6 O (2 at 2.28 and 4 at 2.31 Å) [GdO₆ octahedron, angles 81 to 97°]", "U": "6 O (2 at 2.12, 2 at 2.15 and 2 at 2.21 Å) [UO₆ octahedron, angles 87 to 94°]", "O1": "1 U at 2.15 Å, 4 Li at 2.21 to 2.60 Å and 1 Gd at 2.28 Å", "O2": "4 Li (2 at 2.12, 1 at 2.13 and 1 at 2.30 Å), 1 U at 2.21 Å and 1 Gd at 2.31 Å", "O3": "1 U at 2.12 Å, 4 Li (3 at 2.18 to 2.31 and 1 at 2.69 Å) and 1 Gd at 2.31 Å"}, "shortest_distances_of_other_pairs_Å": {"Li–U": 3.01, "Li–Gd": 3.19, "Gd–U": 3.28}, "lowest_mixture_of_other_formulas": [{"formula": "Li3UO4", "space_group": "I4/mmm", "share_of_atoms": 0.5, "formation_energy_eV_per_atom": -2.817, "structure_is_from": "the Materials Project"}, {"formula": "Li7UO6", "space_group": "P1", "share_of_atoms": 0.292, "formation_energy_eV_per_atom": -2.484, "structure_is_by_analogy": true}, {"formula": "Gd2O3", "space_group": "Ia-3", "share_of_atoms": 0.208, "formation_energy_eV_per_atom": -3.81, "structure_is_from": "the Materials Project"}], "energy_above_that_mixture_meV_per_atom": 87}, "structure": {"cell": {"a": 5.623, "b": 10.016, "c": 5.248, "beta": 108.85}, "sites": [["Li", "2a", 0, 0, 0], ["Li", "2a", 0, 0.2674, 0], ["Li", "2a", 0, 0.6216, 0], ["Li", "2b", 0, 0.1366, 0.5], ["Gd", "2b", 0, 0.8062, 0.5], ["U", "2b", 0, 0.4742, 0.5], ["O", "4c", 0.2276, 0.3188, 0.7396], ["O", "4c", 0.2326, 0.6336, 0.7512], ["O", "4c", 0.25, 0.4797, 0.2717]], "relaxed_in": "r²SCAN+U (U = 1 eV on uranium)", "before_relaxation": {"source": "a calculated one from the Open Quantum Materials Database", "left_out_as_compressed": true, "compared_with": "the relaxed cell, which is over 3% larger"}}, "notes_on_the_results": {"notes": ["DFT reaches this structure both by itself and after a learned potential has taken the relaxation's first steps. No distortion of lower symmetry was looked for, except any that an order of spins or orbitals brings, so the crystal may be unstable against one.", "Through their 6 O, Li1 to Li3 each share edges with 8 Li, 2 Gd and 2 U, and corners with 2 Li (Li–O–Li 172 to 176°), 2 Gd and 2 U. Through its 6 O, Li4 shares edges with 6 Li, 3 Gd and 3 U, and corners with 6 Li (Li–O–Li 172 to 176°). Through its 6 O, Gd shares edges with 9 Li and 3 U, and corners with 6 Li. Through its 6 O, U shares edges with 9 Li and 3 Gd, and corners with 6 Li.", "The formation energy is relative to bcc Li, ferromagnetic hcp Gd, uranium's fitted energy and O₂'s fitted energy.", "Occupations of the f shells' natural orbitals, out of 1 for each spin, with U = 1 eV on uranium: U, majority 0.99, 0.26, 0.22 × 2, 0.09 × 2, 0.08 and minority 0.19, 0.17, 0.16, 0.08 × 2, 0.07, 0.00. These 5f orbitals are found without spin–orbit coupling, which would mix them, so the real states are combinations of them.", "The electrons with a U may settle in several states, and this is the lowest that a search found in this cell."]}, "run_times": {"relaxation_and_ground_state": ["The learned potential PET-OMat, first guess at the structure, which DFT may not use (12 atoms): 8 s on 4 vCPUs (AMD EPYC).", "r²SCAN+U single point, 10 runs (spin-polarised): from 40 s (12 atoms, 80 k-points, light settings) to 81 s (24 atoms, 24 k-points, light settings) on 4 vCPUs, summing to 10 min.", "r²SCAN+U single point, 16 runs (spin-polarised): from 12 s (24 atoms, 40 k-points, light settings) to 5.6 min (48 atoms, 96 k-points) on 16 vCPUs (Intel Xeon), summing to 15 min.", "r²SCAN+U search for the lowest filling of the orbitals, 3 runs (spin-polarised, light settings): from 22 s (12 atoms, 3×3×3 k-mesh) to 54 s (24 atoms, 12 k-points) on 4 vCPUs (Intel Xeon), summing to 1.9 min.", "r²SCAN+U relaxation (12 atoms, 80 k-points, spin-polarised, 9 steps): 63 s on 16 vCPUs (Intel Xeon).", "r²SCAN+U relaxation (12 atoms, 40 k-points, spin-polarised, 9 steps): 2.6 min on 4 vCPUs (Intel Xeon).", "r²SCAN+U single point with band energies, 3 runs (24 atoms, spin-polarised): from 36 s (24 k-points, bands at 9 k-points) to 3.2 min (192 k-points, bands at 11 k-points) on 16 vCPUs (Intel Xeon), summing to 6.4 min.", "r²SCAN+U+SOC single point with band energies, 2 runs (24 atoms, 24 k-points): 3.5 min (bands at 9 k-points) and 41 min (with a search for the band edges over many further k-points) on 16 vCPUs (Intel Xeon).", "Together these used 19 vCPU-hours."]}}